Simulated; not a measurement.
{"formula": "La2ScZrP4", "space_group": "P2/m", "property": "electric field gradients and quadrupole couplings", "method": {"name": "r²SCAN", "program": "dft", "known_error": "In our tests on 74 crystals, 83 quadrupole couplings of various elements lay typically 10% from the measured ones, and within 25% four times in five, though small ones can be far off."}, "notes": ["The gradients are for atoms at rest. Vzz is the tensor's principal value of largest size. A coupling is the size of eQVzz/h, for the isotope's tabulated quadrupole moment Q (Stone, IAEA, INDC(NDS)-0833, 2021). A site's number counts its element's sites in the structure's order."], "structure": {"cell": {"a": 6.913, "b": 3.99, "c": 6.987, "beta": 109.2}, "sites": [["La", "1a", 0, 0, 0], ["La", "1e", 0.5, 0.5, 0], ["Sc", "1f", 0, 0.5, 0.5], ["Zr", "1g", 0.5, 0, 0.5], ["P", "2m", 0.2414, 0, 0.7187], ["P", "2n", 0.2617, 0.5, 0.2811]], "relaxed_in": "r²SCAN", "starting_structure": "a calculated one from the Alexandria database"}, "values": {"sites": {"La1": {"Vzz_1e21_V_per_m2": -1.03, "asymmetry": 0.07, "isotope": "139La", "quadrupole_coupling_size_MHz": 5.15, "highest_NQR_line_MHz": 1.1}, "La2": {"Vzz_1e21_V_per_m2": -0.95, "asymmetry": 0.02, "isotope": "139La", "quadrupole_coupling_size_MHz": 4.72, "highest_NQR_line_MHz": 1.01}, "Sc": {"Vzz_1e21_V_per_m2": 0.41, "asymmetry": 0.67, "Vzz_axis": "at 28° to its shortest bond (to P)", "isotope": "45Sc", "quadrupole_coupling_size_MHz": 2.19, "highest_NQR_line_MHz": 0.446}, "Zr": {"Vzz_1e21_V_per_m2": 1.26, "asymmetry": 0.54, "isotope": "91Zr", "quadrupole_coupling_size_MHz": 5.35, "highest_NQR_line_MHz": 1.53}, "P1": {"Vzz_1e21_V_per_m2": -0.06, "asymmetry": 0.63}, "P2": {"Vzz_1e21_V_per_m2": 0.21, "asymmetry": 0.52}}}, "ground_state": {"method": "r²SCAN", "program": "dft", "energy_above_hull_meV_per_atom": 42, "magnetic_order": "none"}, "notes_on_the_results": {"notes": ["At La1, La2, Zr, P1 and P2, a coarser mesh of k-points may change the gradient by up to a quarter, or by 0.04 × 10²¹ V/m² where it is small."]}, "run_times": {"this_property": ["r²SCAN single point with electric field gradients, 2 runs (8 atoms): 16 s (1,008 k-points) and 31 s (2,200 k-points) on 16 vCPUs (AMD EPYC)."]}}